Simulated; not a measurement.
{"formula": "La2ScGaO6", "space_group": "P2_1/c", "property": "band gap under pressure", "method": {"name": "r²SCAN, from cells of slightly less and more volume with the shape and atoms relaxed, at 0 K", "program": "dft", "known_error": "In our tests of r²SCAN on nine mostly stiff crystals without moments, the gap's dE/d ln V was on average 1.0 eV from the measured one and its dE/dP 7 meV per GPa, though a soft crystal's error per GPa can be many times that."}, "notes": ["The remaining notes are on the crystal's structure and ground state.", "The gap in r²SCAN is typically 20 to 30% too narrow, by our tests."], "structure": {"cell": {"a": 5.601, "b": 5.644, "c": 9.705, "beta": 125.02}, "sites": [["La", "4e", 0.2592, 0.0345, 0.7507], ["Sc", "2a", 0, 0, 0], ["Ga", "2d", 0.5, 0, 0.5], ["O", "4e", 0.1731, 0.0193, 0.2559], ["O", "4e", 0.2643, 0.7078, 0.0441], ["O", "4e", 0.3374, 0.2181, 0.0444]], "relaxed_in": "r²SCAN", "starting_structure": "a calculated one from the Alexandria database"}, "values": {"gap_slope_with_pressure_meV_per_GPa": 11.4, "gap_slope_with_log_volume_eV": -1.98, "least_direct_gap_slope_with_log_volume_eV": -1.98, "hydrostatic_bulk_modulus_GPa": 173}, "ground_state": {"method": "r²SCAN", "program": "dft", "energy_above_hull_meV_per_atom": 9, "band_gap_eV": 4.85, "magnetic_order": "none"}, "notes_on_the_results": {"notes": ["With 2% less and more volume (steps of 0.02 in ln V), and the shape and atoms relaxed, the pressure changes by +3.62 and −3.32 GPa, which is a bulk modulus of 173 GPa. Each 1% of volume changes a by 0.24%, b by 0.41% and c by 0.31%, and the angles too.", "The r²SCAN gap changes by +38 meV when squeezed and by −41 meV when stretched, so dE/d ln V is −1.98 eV and dE/dP is 11.4 meV per GPa.", "The gap stays direct, so the least direct gap has nearly the same slope."]}, "run_times": {"this_property": ["r²SCAN relaxation in a fixed cell, 7 runs (20 atoms, 150 k-points): from 14 s (1 step) to 30 s (4 steps) on 16 vCPUs, summing to 2.4 min.", "r²SCAN single point with band energies, 3 runs (20 atoms, 36 k-points): from 9 s (bands at 60 k-points) to 10 s (bands at 48 k-points) on 16 vCPUs, summing to 28 s.", "Together these used 46 vCPU-minutes."]}}